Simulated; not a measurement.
{"formula": "Nb4AlGeC2", "space_group": "P-6m2", "property": "electric field gradients and quadrupole couplings", "method": {"name": "r²SCAN", "program": "dft", "known_error": "In our tests on 74 crystals, 83 quadrupole couplings of various elements lay typically 10% from the measured ones, and within 25% four times in five, though small ones can be far off."}, "notes": ["The gradients are for atoms at rest. Vzz is the tensor's principal value of largest size. A coupling is the size of eQVzz/h, for the isotope's tabulated quadrupole moment Q (Stone, IAEA, INDC(NDS)-0833, 2021). A site's number counts its element's sites in the structure's order.", "At Nb1, Nb2, Ge and C, a coarser mesh of k-points may change the gradient by up to a quarter, or by 0.04 × 10²¹ V/m² where it is small."], "caution": "Some of these results are doubtful; see the notes after them.", "structure": {"cell": {"a": 3.179, "c": 13.22}, "sites": [["Nb", "2g", 0, 0, 0.3489], ["Nb", "2h", "1/3", "2/3", 0.1663], ["Al", "1a", 0, 0, 0], ["Ge", "1d", "1/3", "2/3", 0.5], ["C", "2i", "2/3", "1/3", 0.2568]], "relaxed_in": "r²SCAN", "starting_structure": "a calculated one from the Open Quantum Materials Database"}, "values": {"sites": {"Nb1": {"Vzz_1e21_V_per_m2": 1.06, "asymmetry": 0.0, "isotope": "93Nb", "quadrupole_coupling_size_MHz": 8.24, "highest_NQR_line_MHz": 1.37}, "Nb2": {"Vzz_1e21_V_per_m2": 3.34, "asymmetry": 0.0, "isotope": "93Nb", "quadrupole_coupling_size_MHz": 25.9, "highest_NQR_line_MHz": 4.31}, "Al": {"Vzz_1e21_V_per_m2": -4.22, "asymmetry": 0.0, "Vzz_axis": "along c", "isotope": "27Al", "quadrupole_coupling_size_MHz": 15.0, "highest_NQR_line_MHz": 4.49}, "Ge": {"Vzz_1e21_V_per_m2": -15.1, "asymmetry": 0.0, "isotope": "73Ge", "quadrupole_coupling_size_MHz": 71.5, "highest_NQR_line_MHz": 11.9}, "C": {"Vzz_1e21_V_per_m2": -0.03}}}, "ground_state": {"method": "r²SCAN", "program": "dft", "energy_above_hull_meV_per_atom": 46, "magnetic_order": "none"}, "notes_on_the_results": {"notes": ["By Löwdin's projections, Al's p orbital along the axis of Vzz holds 0.94 electrons, and the two across it 0.65 each on average. These counts move charge from anions to cations, so they compare only between sites with like neighbours, and to about 0.03 electron. In our tests such counts followed large changes of a gradient, but not always those of about 10%.", "At C the asymmetry comes out as 0.00. Only Vzz is given as a value, and it shows only that the gradient is near zero, since in a metal so small a one may be mostly the k-mesh's noise."]}, "run_times": {"this_property": ["r²SCAN single point with electric field gradients (8 atoms, 4,732 k-points): 15 s on 16 vCPUs (AMD EPYC).", "r²SCAN single point with electric field gradients (8 atoms, 2,000 k-points): 25 s on 4 vCPUs (AMD EPYC).", "r²SCAN single point (8 atoms, 1,024 k-points): 22 s on 4 vCPUs (AMD EPYC).", "Together these used 7.1 vCPU-minutes."]}}